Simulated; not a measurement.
{"formula": "VW6Mo", "space_group": "Cmmm", "property": "relaxed structure and formation energy", "method": {"name": "r²SCAN", "program": "dft", "known_error": "On alloys and other crystals with few anions or none in our tests, it missed measured formation enthalpies by 0.05 eV per atom and volumes by 1.5% on average. Its competing phases and elements may have used any of our builds. Put on one zero, their energies agreed within 0.13 meV per atom in nine of ten, but about one magnetic run in fifty ended in another state."}, "notes": ["A learned potential took the relaxation's first steps, and DFT finished it. No distortion of lower symmetry was looked for, except any that an order of spins or orbitals brings, so the crystal may be unstable against one.", "The values with spin–orbit coupling rest on a further run, with no atom moved. All the others leave it out.", "The hull is built from a list of measured and predicted phases of these elements, in the same method. Most of those were relaxed by a learned potential and then loosely by DFT, which in a few left the potential's cell as it was.", "In our tests the cohesive energies of 22 transition metals missed by 0.4 eV per atom on average, and a compound carries its elements' errors in proportion.", "The states at the Fermi level are averaged over about 0.1 eV.", "A label such as W1 counts that element's sites, in the structure's order.", "The formation energy is relative to bcc V, bcc W and bcc Mo."], "caution": "Some of these results are doubtful; see the notes after them.", "values": {"formation_energy_eV_per_atom": -0.052, "energy_above_hull_meV_per_atom": 6, "cohesive_energy_eV_per_atom": 7.32, "band_gap_eV": 0.0, "states_at_fermi_level_per_eV_per_atom": 0.4, "unenhanced_sommerfeld_coefficient_mJ_per_K2_per_mol_of_atoms": 0.94, "density_g_per_cm3": 16.69, "volume_Å3_per_atom": 15.55, "magnetic_order": "none", "formation_energy_with_spin_orbit_eV_per_atom": -0.047, "band_gap_with_spin_orbit_eV": 0.0, "states_at_fermi_level_with_spin_orbit_per_eV_per_atom": 0.38, "dimensions_of_bonding": 3, "is_polar": false, "nearest_neighbours_Å": {"W–W": 2.7, "V–W": 2.71, "W–Mo": 2.72}, "neighbours": {"V": "12 W (4 at 2.71, 4 at 2.72 and 4 at 3.13 Å) and 2 Mo at 3.15 Å", "W1": "2 V at 2.72 Å, 2 Mo at 2.72 Å and 10 W (4 at 2.72, 4 at 3.14 and 2 at 3.15 Å)", "W2": "10 W (4 at 2.70 to 2.74 and 6 at 3.12 to 3.18 Å), 2 V at 2.71 Å and 2 Mo at 2.73 Å", "W3": "10 W (8 at 2.70 to 2.74 and 2 at 3.15 Å), 2 V at 3.13 Å and 2 Mo at 3.15 Å", "Mo": "12 W (4 at 2.72, 4 at 2.73 and 4 at 3.15 Å) and 2 V at 3.15 Å"}, "lowest_mixture_of_other_formulas": [{"formula": "VW7", "space_group": "P4/mmm", "share_of_atoms": 0.741, "formation_energy_eV_per_atom": -0.056, "structure_is_from": "OQMD"}, {"formula": "VW5Mo6", "space_group": "Immm", "share_of_atoms": 0.181, "formation_energy_eV_per_atom": -0.048, "structure_is_from": "Alexandria"}, {"formula": "V2W3Mo4", "space_group": "P-3m1", "share_of_atoms": 0.078, "formation_energy_eV_per_atom": -0.103, "structure_is_by_analogy": true}], "energy_above_that_mixture_meV_per_atom": 6}, "structure": {"cell": {"a": 6.294, "b": 8.891, "c": 4.446}, "sites": [["V", "2a", 0, 0, 0], ["W", "4e", 0.25, 0.25, 0], ["W", "4h", 0.2476, 0, 0.5], ["W", "4j", 0, 0.2483, 0.5], ["Mo", "2b", 0.5, 0, 0]], "relaxed_in": "r²SCAN", "before_relaxation": {"source": "a calculated one from the Alexandria database", "space_group": "Cmmm", "cell": {"a": 6.338, "b": 8.926, "c": 4.473}, "sites": [["V", "2a", 0, 0, 0], ["W", "4e", 0.25, 0.25, 0], ["W", "4h", 0.2473, 0, 0.5], ["W", "4j", 0, 0.2485, 0.5], ["Mo", "2b", 0.5, 0, 0]]}}, "notes_on_the_results": {"notes": ["Another structure of this formula, one from OQMD in space group P4/mmm, lies 4 meV per atom below the crystal, which counts as a tie, and has nearly the same volume.", "No lower state came from starting with parallel or opposed spins."]}, "run_times": {"relaxation_and_ground_state": ["The learned potential PET-OMat, first guess at the structure, which DFT may not use (8 atoms): 10 s on 4 vCPUs (AMD EPYC).", "r²SCAN single point, 8 runs (8 atoms): from 8 s (256 k-points, light settings) to 17 s (240 k-points, spin-polarised, light settings) on 4 vCPUs (AMD EPYC), summing to 1.7 min.", "r²SCAN single point, 5 runs (16 atoms, spin-polarised, light settings): from 10 s (144 k-points) to 17 s (128 k-points) on 16 vCPUs (AMD EPYC), summing to 69 s.", "r²SCAN relaxation, 2 runs (8 atoms): 8 s (288 k-points, 5 steps) and 12 s (672 k-points, 6 steps) on 16 vCPUs (AMD EPYC).", "r²SCAN single point with band energies (8 atoms, 441 k-points, bands at 283 k-points): 9 s on 16 vCPUs (AMD EPYC).", "r²SCAN single point with density of states (8 atoms, 216 k-points, 1,728-point k-mesh for the density of states): 7 s on 16 vCPUs (AMD EPYC).", "r²SCAN+SOC single point with density of states (8 atoms, 216 k-points, 1,728-point k-mesh for the density of states): 31 s on 16 vCPUs (AMD EPYC).", "Together these used 44 vCPU-minutes."]}}